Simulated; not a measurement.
{"formula": "NaTaO3", "space_group": "P4/mbm", "property": "Bader charges", "method": {"name": "r²SCAN, with Bader's analysis of the density", "program": "our DFT code", "known_error": "In our tests on over 100 crystals, our DFT code's and VASP's mean charges of an element differed by 0.01 e in the median, and by about 0.3 e at most, in perchlorates, where our DFT code's match a calculation with all the electrons."}, "notes": ["A Bader charge is not an oxidation state: in a salt it's usually smaller, and in an alloy it also counts how the atoms share the space.", "Our own script averages the atoms' charges, and gives any maximum of the density on a bond between two like atoms of a non-metal or metalloid to those atoms.", "The values leave out spin–orbit coupling.", "The remaining notes are on the crystal's structure and ground state.", "A real form can lie above another if it is made at high pressure or temperature. DFT can also misrank two forms, as r²SCAN puts rutile above anatase, and hcp Co above bcc.", "The gap in r²SCAN is typically 20 to 30% too narrow, by our tests.", "With spin–orbit coupling a gap in r²SCAN is usually too narrow, so it needn't be nearer the real one than the gap without."], "values": {"mean_charges_e": {"Na": 0.9, "Ta": 3.06, "O": -1.32}, "mean_basin_volumes_Å3": {"Na": 8.3, "Ta": 8.9, "O": 14.1}}, "structure": {"cell": {"a": 5.48, "c": 3.955}, "sites": [["Na", "2c", 0, 0.5, 0.5], ["Ta", "2a", 0, 0, 0], ["O", "2b", 0, 0, 0.5], ["O", "4g", 0.1984, 0.6984, 0]], "relaxed_in": "r²SCAN", "starting_structure": "a measured one from the Crystallography Open Database"}, "ground_state": {"method": "r²SCAN", "program": "our DFT code", "energy_above_hull_meV_per_atom": 8, "magnetic_order": "none"}, "notes_on_the_results": {"notes": ["The remaining notes are on the crystal's structure and ground state.", "The crystal lies 8 meV per atom above another structure of this formula, a measured one (COD 2310716) in space group Pnma."]}, "run_times": {"this_property": ["Our DFT code, r²SCAN single point with Bader charges (10 atoms, 300 k-points): 12 s on 4 vCPUs (AMD EPYC)."]}}